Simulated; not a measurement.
{"formula": "Y2CuZn", "space_group": "P4/mmm", "property": "orbital make-up of the electronic states", "method": {"name": "r²SCAN, with Löwdin's projections of the states", "program": "our DFT code", "known_error": "In our tests on 61 crystals, our DFT code and VASP agreed within 0.05 eV on a centre and 1 point on a share nine times in ten, but another choice of orbitals often changes a share by 10 to 60% of itself, and typically moves a centre by 0.1 eV, or by 0.3 for an early metal's d and 0.7 for a metal's p."}, "notes": ["Our DFT code projects the states on free atoms' orbitals, made orthogonal by Löwdin's method, and our own script averages over energy, so counts and shares are approximate.", "A shell's centre is the mean energy of the middle 80% of its filled states, over all its element's atoms, and its marks are the means around their 10% and 90% points. Its count includes its share of the bonds, so a formally empty shell has one too.", "In our tests against measurement (in arXiv:1505.05245 and arXiv:2007.11150), r²SCAN put the d states of Zn and Cd 1.6 to 3.2 eV too high.", "Energies are from the Fermi level, and states are counted down to −12 eV, or −17 for Y 4d and Zn 3d. A shell may have gaps between its marks, so its centre is a mean and needn't be a level. Weight in a distant band can pull a mark far out, and the centre too.", "Densities of states are of both spins, and are converged to about 5%, except beside narrow peaks and in dips. Those at the Fermi level are averaged over about 0.1 eV, so beside a steep edge they take in its tail.", "The rest of the states lies in shells that aren't named, such as most elements' outer s, or in no orbital, as between the atoms. Most metals' empty p shells aren't projected on, so their neighbours' counts and shares take in part of that weight.", "The d shell of Y is wide enough to take in part of the neighbours' states, so its weight in the filled states and at the Fermi level can be too high."], "caution": "The crystal's structure or ground state is in some doubt; see the notes after the results.", "values": {"filled_shells": {"Y 4d": {"electrons_per_atom": 2.4, "centre_eV": -1.89, "lower_mark_eV": -4.4, "upper_mark_eV": -0.3}, "Cu 3d": {"electrons_per_atom": 9.7, "centre_eV": -3.09, "lower_mark_eV": -3.4, "upper_mark_eV": -2.7}, "Zn 3d": {"electrons_per_atom": 9.9, "centre_eV": -7.32, "lower_mark_eV": -7.4, "upper_mark_eV": -7.2}}, "states_at_the_fermi_level_per_eV_per_atom": 0.62, "mean_states_per_eV_per_atom_in_ranges_from_the_fermi_level": {"−1.5 to 0 eV": 0.64, "−0.3 to 0 eV": 0.57, "0 to 0.3 eV": 0.78, "0 to 1.5 eV": 0.69}, "shares_at_the_fermi_level_percent": {"Y 4d": 67, "Cu 3d": 4, "Zn 3d": 1, "the rest": 29}, "states_at_the_fermi_level_per_eV_per_atom_of_its_element": {"Y 4d": 0.83, "Cu 3d": 0.091, "Zn 3d": 0.013}}, "structure": {"cell": {"a": 4.964, "c": 3.524}, "sites": [["Y", "2e", 0, 0.5, 0.5], ["Cu", "1a", 0, 0, 0], ["Zn", "1c", 0.5, 0.5, 0]], "relaxed_in": "r²SCAN", "starting_structure": "a calculated one from the Alexandria database"}, "ground_state": {"method": "r²SCAN", "program": "our DFT code", "energy_above_hull_meV_per_atom": 20, "magnetic_order": "none"}, "notes_on_the_results": {"notes": ["Within 1.5 eV of the Fermi level the density of states, per eV and atom and averaged over about 0.1 eV, is highest (1.36) at +0.35 eV. It stays above half of that from +0.12 to +0.68 eV. Within 1.5 eV of the Fermi level it is lowest (0.14) at +1.00 eV.", "The remaining notes are on the crystal's structure and ground state.", "The crystal's relaxation began in space group Pm with 4 atoms in the primitive cell, and ended within 0.03 Å of the higher symmetry of space group P4/mmm.", "Another structure of this formula, one built by analogy with a form of Tb₂CuZn, in space group P4/mmm too but with its atoms arranged differently, lies 6 meV per atom below the crystal."]}, "run_times": {"this_property": ["Our DFT code, r²SCAN single point with density of states (4 atoms, 490 k-points, 3,211-point k-mesh for the density of states): 50 s on 4 vCPUs (Intel Xeon)."]}}